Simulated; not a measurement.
{"formula": "K2W2O7", "space_group": "P2_1/c", "property": "effective masses", "method": {"name": "r²SCAN without spin–orbit coupling or phonons, as the bare bands' conductivity masses, averaged over each edge's carriers at 300 K", "program": "The DFT code and BoltzTraP2 26.3.1", "known_error": "In our tests against HSE06 with spin–orbit coupling, r²SCAN's mean masses were 8% off for the electrons of 12 semiconductors and 13% off for the holes of nine, which were mostly too light."}, "notes": ["A carrier's mass is the harmonic mean over directions.", "The distance to the next band is the least at one k-point, among the states within 0.1 eV of the edge.", "Spin–orbit coupling on its heavy atoms can change the masses markedly.", "Values are capped at 50 mₑ. A heavier mass is only rough, and the interpolation's noise can make it far too light.", "Coordinates of k are in the reciprocal axes of the conventional cell.", "The remaining notes are on the crystal's structure and ground state.", "The measured crystal that matches it was made under high pressure, and may be only metastable at normal pressure.", "The gap in r²SCAN is typically 20 to 30% too narrow, by our tests."], "structure": {"cell": {"a": 3.899, "b": 13.696, "c": 6.003, "beta": 90.39}, "sites": [["K", "4e", 0.4879, 0.1677, 0.1707], ["W", "4e", 0.0492, 0.5667, 0.7834], ["O", "2a", 0, 0, 0], ["O", "4e", -0.0039, 0.0819, 0.4116], ["O", "4e", -0.0048, 0.1879, 0.8116], ["O", "4e", 0.4898, 0.056, 0.7243]], "relaxed_in": "r²SCAN", "starting_structure": "a measured one from the Crystallography Open Database"}, "values": {"electron_mass_mₑ": 1.9, "electron_masses_by_direction_mₑ": {"at 8° from [10−1]": 1.2, "at 25° from the normal to the bc plane": 1.4, "along b": "over 50"}, "electron_density_of_states_mass_mₑ": 4.2, "effective_density_of_conduction_states_at_300_K_per_cm3": 2.2e+20, "conduction_bottom_at": "zone-boundary point k = (0, 0.5, 0.5)", "distance_to_the_next_conduction_band_eV": 0.0, "hole_mass_mₑ": 2.8, "hole_masses_by_direction_mₑ": {"along a": 0.96, "along c": "over 50", "along b": "over 50"}, "hole_density_of_states_mass_mₑ": 10, "effective_density_of_valence_states_at_300_K_per_cm3": 8.3e+20, "valence_top_at": "zone-boundary point k = (0.5, 0, −0.5)", "distance_to_the_next_valence_band_eV": 0.0}, "ground_state": {"method": "r²SCAN", "program": "dft", "energy_above_hull_meV_per_atom": 0, "magnetic_order": "none"}, "notes_on_the_results": {"notes": ["Electrons, whose edge lies at the zone-boundary point k = (0, 0.5, 0.5): 1.21 mₑ at 8° from [10−1], 1.36 at 25° from the normal to the bc plane and 9500 along b, with a harmonic mean of 1.92. Their density-of-states mass, with all bands and valleys, is 4.25 mₑ. Two bands meet at the edge.", "Holes, whose edge lies at the zone-boundary point k = (0.5, 0, −0.5): 0.96 mₑ along a, 72 along c and 1500 along b, with a harmonic mean of 2.84. Their density-of-states mass, with all bands and valleys, is 10.3 mₑ. Two bands meet at the edge."]}, "run_times": {"this_property": ["r²SCAN single point with band energies, 5 runs (22 atoms, 30 k-points): from 12 s (bands at 62 k-points) to 31 s (bands at 320 k-points) on 16 vCPUs (AMD EPYC), summing to 2.0 min.", "r²SCAN single point with band energies (22 atoms, 30 k-points, bands at 2 k-points): 17 s on 4 vCPUs (AMD EPYC).", "BoltzTraP2, band interpolation and Boltzmann transport (22 atoms, 7 bands, 575 irreducible k-points): 6 s on 4 vCPUs (AMD EPYC).", "Together these used 34 vCPU-minutes."]}}